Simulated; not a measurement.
{"formula": "Ba2CuSbO6", "space_group": "I4/mmm", "property": "electronic permittivity and Born charges", "method": {"name": "HSE06 perturbation theory, with the ions held, on the structure from r²SCAN", "program": "dft", "known_error": "In our tests of HSE06 on 19 crystals without moments, the electronic permittivity was typically 2% from the measured one, and at worst 35% too low."}, "notes": ["HSE06, or a U, can also open a gap in a crystal that is really a metal, and an insulator's response then doesn't apply to it.", "The indices and the reflectance, at normal incidence, hold well below the gap and above the vibrations, and the polarisability is by Clausius and Mossotti's relation. A single permittivity is a mean over directions, and the single index and the reflectance follow from the mean electronic permittivity. The principal indices are listed lowest first, and the birefringence is their spread.", "Tensors have x along a and y in the plane of a and b, and a Born tensor is that of the atom at its site's listed position, with a row for each direction of the field. An element's sites are numbered in the structure's order.", "The structure's stability wasn't tested in HSE06.", "The remaining notes are on the crystal's structure and ground state.", "The ground state's two gaps alone don't show whether spin–orbit coupling has inverted the bands."], "caution": "Some of these results are doubtful; see the notes after them.", "values": {"electronic_permittivity": 6.39, "refractive_index": 2.53, "principal_refractive_indices": [2.115, 2.711, 2.711], "birefringence": 0.595, "reflectance_below_the_gap": 0.188, "electronic_polarisability_Å3_per_formula_unit": 20.9, "electronic_permittivity_tensor": [[7.35, 0, 0], [0, 7.35, 0], [0, 0, 4.47]], "born_charges_e": [{"site": "Ba", "mean": 2.79, "tensor": [[2.76, 0, 0], [0, 2.76, 0], [0, 0, 2.85]]}, {"site": "Cu", "mean": 2.56, "tensor": [[3.13, 0, 0], [0, 3.13, 0], [0, 0, 1.4]]}, {"site": "Sb", "mean": 6.65, "tensor": [[8.58, 0, 0], [0, 8.58, 0], [0, 0, 2.78]]}, {"site": "O1", "mean": -2.31, "tensor": [[-2.48, 0, 0], [0, -2.48, 0], [0, 0, -1.98]]}, {"site": "O2", "mean": -2.54, "tensor": [[-3.07, -1.81, 0], [-1.81, -3.07, 0], [0, 0, -1.48]]}]}, "structure": {"cell": {"a": 5.537, "c": 8.876}, "sites": [["Ba", "4d", 0, 0.5, 0.25], ["Cu", "2a", 0, 0, 0], ["Sb", "2b", 0, 0, 0.5], ["O", "4e", 0, 0, 0.2834], ["O", "8h", 0.2403, 0.2403, 0]], "relaxed_in": "r²SCAN", "starting_structure": "a calculated one from the Alexandria database"}, "ground_state": {"method": "r²SCAN", "program": "dft", "energy_above_hull_meV_per_atom": 51, "magnetic_order": "none"}, "notes_on_the_results": {"notes": ["The crystal has no gap in r²SCAN, and a separate run found one of 0.94 eV in HSE06. Band gap in HSE06, with spin–orbit coupling: 0.94 eV, against 0.94 eV without it. With it the least direct gap is 1.68 eV.", "Where the gap without exact exchange is narrow or closed, as it is here, HSE06's electronic permittivity can be far off.", "The remaining notes are on the crystal's structure and ground state.", "The crystal's relaxation began in space group C2/m with 10 atoms in the primitive cell, and ended within 0.03 Å of the higher symmetry of space group I4/mmm.", "The ground state's bands, in r²SCAN, touch or overlap only slightly, and that functional can close a real gap."]}, "run_times": {"this_property": ["HSE06 single point (10 atoms, 4×4×4 k-mesh): 24 s on 16 vCPUs (Intel Xeon).", "HSE06 DFPT permittivity and Born charges with their ground state (10 atoms, 4×4×4 k-mesh, further k-points of its own for the field's response): 2.5 min on 16 vCPUs (Intel Xeon).", "Together these used 46 vCPU-minutes."]}}